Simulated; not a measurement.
{"formula": "Nb4AuSnC2", "space_group": "P-6m2", "property": "relaxed structure and formation energy", "method": {"name": "r²SCAN", "program": "dft", "known_error": "On alloys and other crystals with few anions or none in our tests, it missed measured formation enthalpies by 0.05 eV per atom and volumes by 1.5% on average. Its competing phases and elements may have used any of our builds. Put on one zero, their energies agreed within 0.13 meV per atom in nine of ten, but about one magnetic run in fifty ended in another state."}, "notes": ["A learned potential took the relaxation's first steps, and DFT finished it. No distortion of lower symmetry was looked for, except any that an order of spins or orbitals brings, so the crystal may be unstable against one.", "The values with spin–orbit coupling rest on a further run, with no atom moved. All the others leave it out.", "The hull is built from a list of measured and predicted phases of these elements, in the same method. Most of those were relaxed by a learned potential and then loosely by DFT, which in a few left the potential's cell as it was.", "In our tests the cohesive energies of 22 transition metals missed by 0.4 eV per atom on average, and a compound carries its elements' errors in proportion.", "The states at the Fermi level are averaged over about 0.1 eV.", "A label such as Nb1 counts that element's sites, in the structure's order.", "Our list of phases has no other structure of this formula, so none was compared.", "r²SCAN puts grey tin, the reference for Sn, about 0.1 eV per atom too far below white tin, the metal (against the real difference in Mehl et al., arXiv:2010.07168). So a metal's formation energy can be about 0.1 eV too high for each Sn atom, as our fit to measured intermetallics also finds, with a wide scatter. That changes its energy above the hull only where elemental Sn is a competing phase."], "values": {"formation_energy_eV_per_atom": -0.476, "energy_above_hull_meV_per_atom": 3, "cohesive_energy_eV_per_atom": 6.43, "band_gap_eV": 0.0, "states_at_fermi_level_per_eV_per_atom": 0.46, "unenhanced_sommerfeld_coefficient_mJ_per_K2_per_mol_of_atoms": 1.09, "density_g_per_cm3": 9.56, "volume_Å3_per_atom": 15.44, "magnetic_order": "none", "formation_energy_with_spin_orbit_eV_per_atom": -0.483, "band_gap_with_spin_orbit_eV": 0.0, "states_at_fermi_level_with_spin_orbit_per_eV_per_atom": 0.46, "dimensions_of_bonding": 3, "is_polar": false, "nearest_neighbours_Å": {"Nb–C": 2.18, "Nb–Au": 2.9, "Nb–Sn": 2.99}, "neighbours": {"Nb1": "3 C at 2.20 Å, 9 Nb (3 at 2.97 and 6 at 3.22 Å) and 3 Sn at 2.99 Å", "Nb2": "3 C at 2.18 Å, 3 Au at 2.90 Å and 9 Nb (3 at 2.97 and 6 at 3.22 Å)", "Au": "6 Nb at 2.90 Å and 6 Au at 3.22 Å [anticuboctahedron]", "Sn": "6 Nb at 2.99 Å and 6 Sn at 3.22 Å [anticuboctahedron]", "C": "6 Nb (3 at 2.18 and 3 at 2.20 Å) [CNb₆ octahedron, angles 85 to 95°]"}, "lowest_mixture_of_other_formulas": [{"formula": "Nb2AuC", "space_group": "P6_3/mmc", "share_of_atoms": 0.5, "formation_energy_eV_per_atom": -0.472, "structure_is_from": "our own calculations"}, {"formula": "Nb2SnC", "space_group": "P6_3/mmc", "share_of_atoms": 0.5, "formation_energy_eV_per_atom": -0.486, "structure_is_from": "the Materials Project"}], "energy_above_that_mixture_meV_per_atom": 3}, "structure": {"cell": {"a": 3.218, "c": 13.768}, "sites": [["Nb", "2g", 0, 0, 0.3298], ["Nb", "2h", "1/3", "2/3", 0.1614], ["Au", "1a", 0, 0, 0], ["Sn", "1d", "1/3", "2/3", 0.5], ["C", "2i", "2/3", "1/3", 0.2437]], "relaxed_in": "r²SCAN", "before_relaxation": {"source": "a calculated one from the Open Quantum Materials Database", "space_group": "P-6m2", "cell": {"a": 3.226, "c": 13.921}, "sites": [["Nb", "2g", 0, 0, 0.3307], ["Nb", "2h", "1/3", "2/3", 0.1621], ["Au", "1a", 0, 0, 0], ["Sn", "1d", "1/3", "2/3", 0.5], ["C", "2i", "2/3", "1/3", 0.2448]]}}, "notes_on_the_results": {"notes": ["Through its 3 C, each Nb shares edges with 3 Nb, and corners with 9 Nb (Nb–C–Nb 94 to 179°). That count leaves out Au and Sn.", "The formation energy is relative to bcc Nb, fcc Au, grey Sn and graphite.", "No lower state came from starting with parallel spins."]}, "run_times": {"relaxation_and_ground_state": ["The learned potential PET-MAD, first guess at the structure, which DFT may not use (8 atoms): 14 s on 4 vCPUs (Intel Xeon).", "r²SCAN single point, 5 runs (8 atoms): from 7 s (363 k-points, light settings) to 15 s (900 k-points) on 4 vCPUs (AMD EPYC), summing to 54 s.", "r²SCAN relaxation (8 atoms, 432 k-points, 4 steps): 14 s on 4 vCPUs (AMD EPYC).", "r²SCAN relaxation (8 atoms, 900 k-points, 4 steps): 12 s on 16 vCPUs (AMD EPYC).", "r²SCAN single point with band energies (8 atoms, 432 k-points, bands at 150 k-points): 28 s on 4 vCPUs (AMD EPYC).", "r²SCAN single point with density of states (8 atoms, 243 k-points, 1,944-point k-mesh for the density of states): 20 s on 4 vCPUs (AMD EPYC).", "r²SCAN+SOC single point with density of states (8 atoms, 243 k-points, 1,944-point k-mesh for the density of states): 21 s on 16 vCPUs (AMD EPYC).", "Together these used 17 vCPU-minutes."]}}